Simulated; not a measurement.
{"material": "amorphous Al₈₄La₈Si₈ oxide", "family": "amorphous high-κ oxides", "design": {"base": "Al", "second": "La", "second_percent": 8, "third": "Si", "third_percent": 8, "fourth": null, "fourth_percent": 0, "nitrogen": 0}, "nominal_atomic_percent": {"Al": 33.07, "La": 3.15, "O": 60.63, "Si": 3.15}, "method": "One cell of this glass, which learned potentials quenched from the melt and DFT then relaxed. One cell's values scatter about the glass's. Springs kept the hot anions from pairing. So fast a quench leaves more disorder than a real glass has, and the composition may really crystallise or unmix. VASP then calculated the cells in r²SCAN+rVV10 at one k-point, without spin. A learned potential proposes how the ions follow a strain or a field, and directions in which it slides are pinned. That can leave one cell's modulus a fifth too high. The moduli are Voigt's averages, an upper bound. Neighbours are counted within 1.32 times the cation's usual distance to its three nearest anions, and their means are over the cations. The mean bond length averages each kind of bond's median. The formation energy is from the elements' crystals and molecules, with no correction. The electrons' responses are plain r²SCAN's. The spectrum is of independent electrons on a finer mesh, with the empty bands raised by HSE06's shift. Tauc's line is fitted where α is 30,000 to 200,000 per cm, and no gap is given where it ends well below the cells' lowest transitions. The index is at 633 nm, from ε∞ in a finite field, with that spectrum's dispersion.", "check_against_measurements": {"summary": "Against measurements on dense films and bulk glasses of oxides and oxynitrides, this method's mean error, and its root-mean-square error in a change, were: density 1% low and 5% (45 cases); Young's modulus 18% low and 21% (29 cases); index 1% high and 3% (34 cases); dielectric constant κ 3% low and 37% (76 cases); Tauc gap 13% low and 23% (31 cases, and 1 with no value). Over amorphous materials of all sorts, they were 1% high and 2% for 50 bond lengths, and 1% high and 13% for 53 coordination numbers. No formation energy or thermal conductivity was compared.", "properties": {"density": {"bar": "met", "least_change_taken_as_resolved": "12%"}, "Young's modulus": {"bar": "missed, with an error in a change of 21% (23% among films), against a bar of 11% and 64% for predicting no change", "least_change_taken_as_resolved": "26%"}, "refractive index": {"bar": "missed, with an error in a change of 4.1% among films, against a bar of 3.5% and 19% for predicting no change", "least_change_taken_as_resolved": "7%"}, "dielectric constant κ": {"bar": "missed, with an error in a change of 37% (45% among films), against a bar of 15% and 90% for predicting no change", "least_change_taken_as_resolved": "57%"}, "Tauc gap": {"bar": "missed, with an error in a change of 23%, against a bar of 9% and 39% for predicting no change", "least_change_taken_as_resolved": "26%"}, "mean bond length": {"bar": "missed, with an error in a change of 2.7% among films, against a bar of 2% and 22% for predicting no change", "least_change_taken_as_resolved": "4%"}, "mean coordination number": {"bar": "missed, with an error in a change of 13% (15% among films), against a bar of 10% and 69% for predicting no change", "least_change_taken_as_resolved": "17%"}}}, "atoms_in_the_cell": {"Al": 33, "La": 3, "O": 60, "Si": 3}, "density_g_per_cm3": 3.469, "youngs_modulus_gpa": 142.713, "mean_coordination": 4.718, "mean_bond_length_angstrom": 1.901, "formation_energy_ev_per_atom": -3.243, "static_dielectric_constant": 9.493, "refractive_index": 1.701, "tauc_gap_ev": 6.096, "bulk_modulus_gpa": 111.446, "shear_modulus_gpa": 55.462, "electronic_dielectric_constant": 2.855, "hse06_gap_between_levels_at_gamma_ev": 5.533, "failures": [], "structure_from_the_learned_potential": {"cubic_cell_side_angstrom": 10.399, "positions_angstrom": {"Al": [[4.403, 10.13, 10.303], [6.721, 3.321, 6.088], [6.417, 6.647, 9.93], [1.025, 1.504, 5.555], [7.162, 9.216, 5.507], [9.24, 7.394, 0.437], [7.361, 9.522, 9.568], [1.691, 1.956, 10.357], [1.921, 8.57, 3.29], [6.317, 2.133, 3.614], [7.967, 4.65, 0.614], [7.788, 7.647, 3.107], [6.583, 3.334, 9.13], [4.219, 2.438, 1.049], [3.489, 3.123, 5.643], [2.425, 6.045, 5.176], [7.71, 5.692, 7.677], [4.192, 4.183, 3.12], [3.343, 7.232, 9.985], [6.235, 9.841, 2.7], [1.403, 2.841, 2.834], [3.923, 0.256, 4.748], [10.287, 3.839, 0.931], [1.0, 8.949, 6.0], [5.304, 6.42, 1.982], [8.477, 4.498, 3.722], [2.149, 5.806, 1.933], [4.634, 5.824, 7.658], [6.09, 6.204, 4.997], [1.363, 9.355, 0.008], [5.322, 0.249, 7.412], [4.084, 8.184, 5.58], [7.08, 1.52, 0.769]], "La": [[9.773, 0.047, 2.609], [9.533, 1.512, 8.436], [0.748, 5.953, 8.689]], "O": [[0.937, 0.522, 9.653], [5.657, 2.318, 10.324], [2.942, 4.356, 4.492], [3.821, 5.298, 1.775], [5.378, 0.578, 3.833], [5.041, 4.161, 8.428], [7.418, 1.206, 2.49], [4.902, 7.156, 0.312], [9.521, 5.573, 0.259], [6.039, 6.766, 8.166], [5.737, 10.294, 1.076], [6.707, 0.23, 6.366], [3.104, 2.783, 2.457], [9.98, 4.458, 4.538], [1.951, 6.601, 0.423], [0.593, 2.111, 1.416], [7.73, 6.136, 4.029], [8.799, 4.005, 2.073], [4.172, 9.818, 6.325], [7.983, 2.95, 10.349], [7.269, 5.023, 9.306], [2.805, 1.55, 5.21], [0.34, 2.816, 6.502], [4.231, 6.251, 5.938], [3.489, 9.134, 3.957], [3.203, 6.366, 8.492], [8.768, 6.927, 8.32], [2.362, 7.803, 5.819], [5.871, 7.975, 5.309], [7.577, 7.941, 10.301], [0.103, 8.211, 9.984], [2.114, 6.776, 3.432], [8.457, 8.214, 6.056], [1.411, 9.363, 1.792], [0.603, 9.172, 4.293], [0.47, 3.328, 9.684], [7.236, 2.677, 7.631], [3.305, 0.972, 0.534], [9.198, 4.747, 7.158], [6.658, 5.107, 6.313], [0.311, 8.072, 7.325], [0.527, 1.765, 3.919], [3.103, 3.13, 9.913], [2.944, 3.612, 7.214], [3.069, 8.977, 9.897], [0.649, 0.182, 6.571], [5.672, 9.862, 8.976], [5.27, 5.555, 3.616], [1.067, 4.464, 2.115], [1.171, 5.413, 6.288], [6.092, 7.981, 2.563], [8.198, 0.397, 0.014], [8.55, 9.597, 8.233], [5.192, 2.859, 5.288], [5.448, 3.068, 2.394], [7.696, 9.365, 3.793], [7.533, 3.158, 4.504], [6.738, 5.736, 1.173], [9.154, 7.918, 2.096], [4.372, 1.604, 8.002]], "Si": [[10.341, 4.351, 6.077], [9.126, 8.272, 7.51], [3.814, 3.044, 8.443]]}}, "structure_relaxed_by_dft": {"cubic_cell_side_angstrom": 10.402, "positions_angstrom": {"Al": [[4.406, 10.131, 10.305], [6.722, 3.315, 6.09], [6.416, 6.646, 9.932], [1.027, 1.501, 5.563], [7.162, 9.216, 5.507], [9.246, 7.398, 0.437], [7.371, 9.52, 9.562], [1.697, 1.955, 10.366], [1.918, 8.575, 3.288], [6.319, 2.132, 3.615], [7.965, 4.649, 0.609], [7.793, 7.651, 3.113], [6.588, 3.332, 9.13], [4.22, 2.437, 1.051], [3.49, 3.125, 5.646], [2.425, 6.049, 5.18], [7.712, 5.689, 7.678], [4.196, 4.181, 3.122], [3.349, 7.231, 9.981], [6.226, 9.837, 2.703], [1.402, 2.844, 2.84], [3.923, 0.257, 4.749], [10.286, 3.839, 0.932], [1.004, 8.953, 6.005], [5.305, 6.418, 1.987], [8.476, 4.502, 3.718], [2.143, 5.81, 1.934], [4.632, 5.824, 7.654], [6.092, 6.201, 4.999], [1.365, 9.353, 0.003], [5.323, 0.25, 7.413], [4.086, 8.184, 5.577], [7.078, 1.523, 0.776]], "La": [[9.775, 0.059, 2.608], [9.545, 1.521, 8.446], [0.741, 5.952, 8.696]], "O": [[0.937, 0.521, 9.664], [5.657, 2.326, 10.327], [2.946, 4.361, 4.495], [3.817, 5.303, 1.779], [5.377, 0.581, 3.834], [5.042, 4.164, 8.428], [7.427, 1.211, 2.495], [4.903, 7.16, 0.318], [9.523, 5.577, 0.262], [6.04, 6.764, 8.169], [5.727, 10.309, 1.084], [6.705, 0.233, 6.361], [3.103, 2.786, 2.456], [9.977, 4.465, 4.537], [1.957, 6.607, 0.422], [0.593, 2.112, 1.422], [7.732, 6.138, 4.029], [8.8, 4.013, 2.069], [4.173, 9.818, 6.327], [7.989, 2.948, 10.352], [7.268, 5.019, 9.307], [2.805, 1.55, 5.214], [0.338, 2.819, 6.496], [4.233, 6.251, 5.935], [3.49, 9.137, 3.952], [3.201, 6.367, 8.488], [8.77, 6.924, 8.319], [2.364, 7.804, 5.812], [5.874, 7.972, 5.31], [7.583, 7.942, 10.3], [0.1, 8.214, 9.977], [2.11, 6.78, 3.432], [8.462, 8.218, 6.053], [1.405, 9.362, 1.787], [0.613, 9.19, 4.297], [0.472, 3.325, 9.69], [7.24, 2.672, 7.632], [3.305, 0.973, 0.529], [9.202, 4.747, 7.167], [6.662, 5.103, 6.314], [0.321, 8.065, 7.325], [0.526, 1.769, 3.925], [3.106, 3.134, 9.921], [2.941, 3.608, 7.217], [3.073, 8.977, 9.901], [0.641, 0.182, 6.585], [5.68, 9.865, 8.978], [5.279, 5.545, 3.617], [1.065, 4.466, 2.115], [1.174, 5.414, 6.292], [6.095, 7.979, 2.565], [8.191, 0.397, 0.014], [8.563, 9.598, 8.237], [5.191, 2.862, 5.287], [5.449, 3.064, 2.391], [7.689, 9.368, 3.793], [7.53, 3.164, 4.501], [6.732, 5.733, 1.168], [9.156, 7.921, 2.096], [4.373, 1.602, 8.003]], "Si": [[10.341, 4.357, 6.078], [9.136, 8.27, 7.51], [3.815, 3.045, 8.448]]}}, "run_times": ["melt and quench on the learned potential PET-MAD-S 1.6 (with VASP's single points, to correct its pressure), 6 runs (99 to 102 atoms): 5,154 to 5,393 s each on 4 vCPUs (AMD EPYC).", "r²SCAN+rVV10 relaxation in VASP, 6 runs (99 to 102 atoms): 224 to 753 s each on 16 vCPUs (AMD EPYC, Intel Xeon).", "r²SCAN response to a field in VASP, 4 runs (99 atoms): 812 to 1,371 s each on 16 vCPUs (AMD EPYC, Intel Xeon).", "r²SCAN+rVV10 force constants in VASP, 4 runs (99 atoms): 388 to 734 s each on 16 vCPUs (AMD EPYC, Intel Xeon).", "r²SCAN+rVV10 elastic constants in VASP, 6 runs (99 to 102 atoms): 629 to 1,100 s each on 16 vCPUs (AMD EPYC, Intel Xeon).", "HSE06 levels in VASP, 4 runs (99 atoms): 94 to 163 s each on 16 vCPUs (AMD EPYC, Intel Xeon).", "r²SCAN optical spectrum in VASP, 4 runs (99 atoms): 333 to 760 s each on 16 vCPUs (AMD EPYC, Intel Xeon)."]}